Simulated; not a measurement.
{"formula": "TaRuS4", "space_group": "Amm2", "property": "orbital make-up of the electronic states", "method": {"name": "r²SCAN+rVV10, with Löwdin's projections of the states", "program": "our DFT code", "known_error": "In our tests on 61 crystals, our DFT code and VASP agreed within 0.05 eV on a centre and 1 point on a share nine times in ten, but another choice of orbitals often changes a share by 10 to 60% of itself, and typically moves a centre by 0.1 eV, or by 0.3 for an early metal's d and 0.7 for a metal's p."}, "notes": ["Our DFT code projects the states on free atoms' orbitals, made orthogonal by Löwdin's method, and our own script averages over energy, so counts and shares are approximate.", "A shell's centre is the mean energy of the middle 80% of its filled states, over all its element's atoms, and its marks are the means around their 10% and 90% points. Its count includes its share of the bonds, so a formally empty shell has one too.", "Energies are from the Fermi level, and states are counted down to −12 eV, or −17 for Ta 5d and S 3p. A shell may have gaps between its marks, so its centre is a mean and needn't be a level. Weight in a distant band can pull a mark far out, and the centre too.", "Densities of states are of both spins, and are converged to about 5%, except beside narrow peaks and in dips. Those at the Fermi level are averaged over about 0.1 eV, so beside a steep edge they take in its tail.", "The rest of the states lies in shells that aren't named, such as most elements' outer s, or in no orbital, as between the atoms. Most metals' empty p shells aren't projected on, so their neighbours' counts and shares take in part of that weight.", "These states are calculated without spin–orbit coupling, which would split Ta 5d."], "structure": {"cell": {"a": 3.333, "b": 12.255, "c": 5.458}, "sites": [["Ru", "2a", 0, 0, 0], ["Ta", "2b", 0.5, 0, 0.4935], ["S", "4d", 0, 0.1277, 0.3281], ["S", "4e", 0.5, 0.1207, 0.8429]], "relaxed_in": "r²SCAN+rVV10", "starting_structure": "a calculated one from the Open Quantum Materials Database"}, "values": {"filled_shells": {"Ru 4d": {"electrons_per_atom": 6.8, "centre_eV": -3.73, "lower_mark_eV": -6.3, "upper_mark_eV": -1.1}, "Ta 5d": {"electrons_per_atom": 3.8, "centre_eV": null, "lower_mark_eV": null, "upper_mark_eV": -1.6}, "S 3p": {"electrons_per_atom": 4.3, "centre_eV": -4.26, "lower_mark_eV": -6.6, "upper_mark_eV": -2.0}}, "states_at_the_fermi_level_per_eV_per_atom": 0.32, "mean_states_per_eV_per_atom_in_ranges_from_the_fermi_level": {"−1.5 to 0 eV": 0.21, "−0.3 to 0 eV": 0.22, "0 to 0.3 eV": 0.41, "0 to 1.5 eV": 0.42}, "shares_at_the_fermi_level_percent": {"Ru 4d": 49, "S 3p": 42, "Ta 5d": 4, "the rest": 4}, "states_at_the_fermi_level_per_eV_per_atom_of_its_element": {"Ru 4d": 0.94, "Ta 5d": 0.086, "S 3p": 0.2}}, "ground_state": {"method": "r²SCAN+rVV10", "program": "our DFT code", "energy_above_hull_meV_per_atom": 97, "magnetic_order": "none"}, "notes_on_the_results": {"notes": ["Part of Ta 5d lies far down, among the s bands, which pull its lower mark down to −11.1 eV, and can pull its centre too, which comes out at −4.40 eV, so neither is given as a value.", "Within 1.5 eV of the Fermi level the density of states, per eV and atom and averaged over about 0.1 eV, is highest (1.21) at the upper end of that range. Within 1.5 eV of the Fermi level it is lowest (0.100) at +0.50 eV.", "The remaining notes are on the crystal's structure and ground state.", "Another structure of this formula, one built by analogy with a form of TaRuTe₄, in space group Pmn2_1, lies 12 meV per atom below the crystal."]}, "run_times": {"this_property": ["Our DFT code, r²SCAN+rVV10 single point with density of states (6 atoms, 539 k-points, 3,380-point k-mesh for the density of states): 25 s on 16 vCPUs (AMD EPYC)."]}}